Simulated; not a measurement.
{"formula": "SrSi6", "space_group": "Cmcm", "property": "Seebeck coefficient against doping and temperature", "of": {"carriers": "holes"}, "method": {"name": "Boltzmann equation at a constant relaxation time, on HSE06's bands with spin–orbit coupling, as our own script fitted them to its levels and r²SCAN's", "program": "The DFT code and BoltzTraP2 26.3.1", "known_error": "In our tests on five undoped semimetals at 300 K, it had the wrong sign in two, and missed the measured coefficients by 8 to 79 μV/K, while it gave another, Fe₂VAl, a false gap of about 1 eV. In later tests with the DFT code on ScAs and WSi₂, whose bands overlap by over 1 eV, it had the right signs, and missed their small coefficients by up to 7 μV/K. Our only test on a doped crystal whose bands overlap by over 0.1 eV in r²SCAN was Cu₃SbSe₄, which is really a semiconductor, and there it missed measured coefficients by up to 370 μV/K."}, "notes": ["Each mass is that of one parabolic band with as many holes and the same conductivity or Seebeck coefficient. Those are of the holes alone, and count the undoped crystal's own among them. The Seebeck mass is null where no such band was found.", "The values without an axis are for grains of all orientations side by side.", "While one sign of carrier conducts, the coefficient depends on how the relaxation time changes with energy, and not on its length. The second set of values has scattering in proportion to the density of states, which in doped crystals missed measurements by more, nearly always falling short, and sometimes had the wrong sign. Among undoped semimetals it had the measured sign in CoSi, NbP, NbAs, TaAs and ScAs, but on r²SCAN's bands not in Fe₂VAl.", "Doping only moves the Fermi level in the static crystal's bands, which is crude at 10²¹ per cm³. Phonon drag and polarons are left out, and whether the crystal can be so doped or so heated isn't calculated."], "caution": "Some of these results are doubtful; see the notes after them.", "structure": {"cell": {"a": 4.471, "b": 10.272, "c": 11.758}, "sites": [["Sr", "4c", 0, 0.227, 0.25], ["Si", "8f", 0, 0.0581, 0.6479], ["Si", "8f", 0, 0.2533, 0.5383], ["Si", "8f", 0, 0.4774, 0.5998]], "relaxed_in": "r²SCAN", "starting_structure": "a calculated one from the Materials Project"}, "values": {"seebeck_coefficient_microvolt_per_K": null}, "ground_state": {"method": "r²SCAN", "program": "dft", "energy_above_hull_meV_per_atom": 105, "magnetic_order": "none"}, "notes_on_the_results": {"notes": ["The interpolation misses further points by about 14 meV, which is more than our check allows. So the figures are only a guide, and aren't counted as this crystal's values.", "The bands are r²SCAN's, corrected by a fit to HSE06's own levels at 69 k-points. Near the edges the fit misses a point that is left out of it by about 15 meV, on average.", "The bands have an overlap of 2.93 eV, against an overlap of 2.59 eV in r²SCAN with spin–orbit coupling. A narrow gap or an overlap can change much with the method, and these results with it.", "Within 0.3 eV of their top, the valence bands have maxima at a point near k = (0.36, 0.01, 0.31) (4 valleys). Here k is in the reciprocal axes of the conventional cell. Valleys with a barrier of under 15 meV between them count as one.", "BoltzTraP2 interpolated the bands from 755 k-points that symmetry leaves distinct, and misses further points in and around the overlap by about 14 meV.", "If the real crystal has a gap, even HSE06 may leave it too narrow or closed, since the structure was relaxed without one, which can move the bonds that set it.", "The undoped crystal's own electrons and holes change the coefficient by 10 μV/K or more up to 10²¹ per cm³ at 300 K, up to 10²¹ at 600 K and up to 10²¹ at 900 K, and the second set's often at heavier doping and lower temperature too. Those values, of which some even have their sign reversed, hang on the overlap, and on giving electrons and holes the same relaxation time.", "The undoped values hang on the overlap, and the coefficient above all on the assumption that electrons and holes have the same relaxation time. At 600 and 900 K the two sets disagree even in its sign, so the bands alone don't settle it.", "The highest power factor is sought among the dopings of 10¹⁷ to 10²¹ per cm³ that give the coefficient the carriers' own sign, and leave the Fermi level within 0.5 eV of the overlap. At 300 K it is still rising at one of those limits. At 600 and 900 K there is no such doping. At 300 K its coefficient is under 100 μV/K in size, so the carriers' own conduction of heat would leave a poor thermoelectric."]}, "run_times": {"this_property": ["r²SCAN+SOC single point with band energies, 10 runs (14 atoms, 192 k-points): from 17 s (bands at 11 k-points) to 60 s (bands at 132 k-points) on 16 vCPUs (AMD EPYC), summing to 6.6 min.", "Gaussian-process model of a hybrid's correction to the bands, 4 runs: 1 to 2 s each on 4 vCPUs (Intel Xeon), summing to 5 s.", "HSE06+SOC single point with band energies, 3 runs (14 atoms, 24 k-points, light settings): from 88 s to 1.9 min (both of those: bands at 18 k-points) on 16 vCPUs (AMD EPYC), summing to 4.9 min.", "BoltzTraP2, band interpolation and Boltzmann transport (14 atoms, 22 bands, 755 irreducible k-points): 26 s on 4 vCPUs (Intel Xeon).", "BoltzTraP2, band interpolation and search for valleys (14 atoms, 22 bands, 755 irreducible k-points): 18 s on 4 vCPUs (Intel Xeon).", "Together these used 3.1 vCPU-hours."]}}